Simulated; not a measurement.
{"formula": "FeTiWO6", "space_group": "P4_2nm", "property": "magnetic ordering temperature, exchange couplings and magnons", "method": {"name": "r²SCAN+U (U = 2.5 eV on Fe, 1.4 eV on Ti and 3 eV on W) fit to collinear orders' energies, with a classical Monte Carlo", "program": "The DFT code and UppASD 6.0.2", "known_error": "On oxides and fluorides with a U it was mostly too low, and came within a quarter of the measured ordering temperature for 7 of 9 in our first test but only 1 of 11 in a second, where it gave 0.1 to 2 times the measured one, and it was far too high for a ferromagnetic iodide."}, "notes": ["These values belong to the calculated collinear order, which may well not be the real one, and another order would have others.", "The couplings are from the energies of collinear orders, with the relaxed crystal held. 14 runs were made, in cells of up to 36 atoms. The k-meshes have 24 to 75 points.", "The model leaves out anisotropy, which can hold a collinear order against a small gain.", "The Curie–Weiss temperature is much rougher than an ordering temperature, and can have the wrong sign where couplings compete.", "A coupling's neighbours are the number of such pairs that an atom of its first site has, on average.", "With the same couplings, quantum spins S would have mean-field and Curie–Weiss temperatures (S + 1)/S times as large as these classical ones.", "With a U the couplings and magnons may still be too strong. Classical spins order too low, which can hide that in the temperature.", "The values leave out spin–orbit coupling.", "The remaining notes are on the crystal's structure and ground state.", "In our tests on oxides, the gap in r²SCAN with a U missed measured ones by 0.5 eV on average, and was about as often too wide as too narrow.", "r²SCAN+U can choose the wrong magnetic order, or give one to a crystal that really has none."], "caution": "Some of these results are doubtful; see the notes after them.", "values": {"neel_temperature_K": null, "mean_field_temperature_K": null, "curie_weiss_temperature_K": -5.0, "model_keeps_the_order": false, "magnon_bandwidth_meV": null, "mean_spins_with_what_they_induce_μB": {"Fe": 4.0}, "chief_couplings": [{"pair": "Fe–Fe", "distance_Å": 4.69, "neighbours": 4, "spins": "half opposed", "J_meV": 0.18}, {"pair": "Fe–Fe", "distance_Å": 5.58, "neighbours": 4, "spins": "half opposed", "J_meV": 0.25}, {"pair": "Fe–Fe", "distance_Å": 5.58, "neighbours": 4, "spins": "half opposed", "J_meV": 0.19}, {"pair": "Fe–Fe", "distance_Å": 6.63, "neighbours": 2, "spins": "opposed", "J_meV": -1.86}, {"pair": "Fe–Fe", "distance_Å": 8.96, "neighbours": 2, "spins": "parallel", "J_meV": -0.01}]}, "structure": {"cell": {"a": 4.691, "c": 8.964}, "sites": [["Fe", "2a", 0, 0, 0], ["Ti", "2a", 0, 0, 0.3294], ["W", "2a", 0, 0, 0.6687], ["O", "4c", 0.1867, 0.1867, 0.5022], ["O", "4c", 0.2066, 0.2066, 0.8152], ["O", "4c", 0.2109, 0.2109, 0.1779]], "relaxed_in": "r²SCAN+U (U = 2.5 eV on Fe, 1.4 eV on Ti and 3 eV on W)", "starting_structure": "a calculated one from the Alexandria database"}, "ground_state": {"method": "r²SCAN+U", "program": "dft", "energy_above_hull_meV_per_atom": 33, "magnetic_order": "antiferromagnetic"}, "notes_on_the_results": {"notes": ["They are fitted to E = −Σ J e·e over pairs of unit vectors, so a positive J favours parallel spins. There are 5 couplings, out to 9.0 Å, which take in those of longer bonds. The fit has no separate term for 3 bonds within that reach, the shortest at 6.63 Å, so their couplings are either missing or taken in by others. The fit misses the energies by 0.00 meV per spin, where those energies span 4.2 meV per spin.", "All of one atom's couplings add up to: Fe +3.69 meV. In such a sum each counts as positive where it favours this order. In the model, parallel spins lie 2.5 meV per spin above this order, with the structure held.", "Cooled in UppASD, the model ends in a spiral or canted state, 0.05 meV per spin below this order. That gain is 2.6% of the cooled state's energy. In that state the Fe–Fe pairs at 5.58 Å that are opposed in this order have a mean cosine of +0.11, and the Fe–Fe pairs at 5.58 Å that are parallel in this order have a mean cosine of +0.11.", "In a classical Monte Carlo (UppASD) the cooled state orders at 1.9 K, against 15 K in mean field. Since that state isn't the collinear order that was calculated, neither of its temperatures is given as a value. In one direction its order has next to no stiffness, since its layers or chains are hardly coupled or since couplings cancel, and a lone layer or chain of such spins never quite orders. So the Monte Carlo's figure is only an estimate: the temperature at which the order spreads across the finite sample that was simulated, or across one of its layers. Whether and where the real crystal orders would depend on its anisotropy and on quantum fluctuations, which are left out."]}, "run_times": {"this_property": ["r²SCAN+U single point, 5 runs (36 atoms, spin-polarised): from 15 s (24 k-points) to 34 s (32 k-points) on 16 vCPUs (AMD EPYC), summing to 2.2 min.", "r²SCAN+U single point, 9 runs (spin-polarised): from 25 s (18 atoms, 75 k-points) to 68 s (36 atoms, 36 k-points) on 4 vCPUs (AMD EPYC), summing to 8.3 min.", "UppASD, classical Heisenberg Monte Carlo temperature scan with the model's ground state (4 spins and 32 couplings per cell, supercells of some thousands of spins): 46 s on 16 vCPUs (Intel Xeon).", "Together these used 81 vCPU-minutes."]}}